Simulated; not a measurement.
{"formula": "CeTl2Sn", "space_group": "P4/mmm", "property": "plasma frequency and Fermi velocity", "method": {"name": "r²SCAN", "program": "The DFT code and BoltzTraP2 26.3.1", "known_error": "In our tests on 28 metals, its plasma frequencies missed the measured ones by 13% in the median and were mostly too high, most of all in the magnets Fe and FeSn, at 1.7 and 2.6 times the measured."}, "notes": ["BoltzTraP2 interpolated the bands from 2856 irreducible k-points. The sums over the Fermi surface are at 300 K, without spin–orbit coupling, averaged over magnetic domains. The plasma frequency is Drude's, unscreened. All electrons are taken to have one mean free path λ, which isn't calculated. Correlations that make electrons heavier are left out.", "These are the figures of the magnetic order that is given, and can change much with that order.", "Where Ce's 4f states lie at the Fermi level, their correlation can make the real velocity and plasma frequency far lower.", "The remaining notes are on the crystal's structure and ground state.", "r²SCAN leaves the 4f electron of trivalent Ce at the Fermi level, which can make an insulator a metal. A partly filled 4f shell has several states in r²SCAN, and a calculation can end in one that is up to 0.1 eV per atom above the lowest.", "r²SCAN can give a metal moments that are too large, or that the real one lacks, and can choose the wrong order."], "caution": "The crystal's structure or ground state is in some doubt; see the notes after the results.", "structure": {"cell": {"a": 4.743, "c": 4.91}, "sites": [["Ce", "1a", 0, 0, 0], ["Tl", "2e", 0, 0.5, 0.5], ["Sn", "1c", 0.5, 0.5, 0]], "relaxed_in": "r²SCAN", "starting_structure": "a calculated one from the Open Quantum Materials Database"}, "values": {"plasma_frequency_eV": 4.85, "rms_fermi_velocity_1e5_m_per_s": 6.02, "resistivity_times_mean_free_path_1e-16_ohm_m2": 14.1, "lowest_plasma_frequency_eV": 4.78, "highest_plasma_frequency_eV": 4.99, "resistivity_times_mean_free_path_along_best_axis_1e-16_ohm_m2": 13.1, "resistivity_times_mean_free_path_along_worst_axis_1e-16_ohm_m2": 14.7}, "ground_state": {"method": "r²SCAN", "program": "dft", "energy_above_hull_meV_per_atom": 0, "magnetic_order": "antiferromagnetic"}, "notes_on_the_results": {"notes": ["The plasma frequency is 4.78 eV in the ab plane and 4.99 along c, with a root mean square of 4.85. On their own k-mesh, these sums have 0.68 states per eV and atom at the Fermi level.", "The resistivity times λ is 14.7 × 10⁻¹⁶ Ω m² in the ab plane and 13.1 along c, with a harmonic mean of 14.1.", "The remaining notes are on the crystal's structure and ground state.", "In its magnetic order, a distortion strains the crystal by up to 0.9%, which is averaged out in the structure that is given."]}, "run_times": {"this_property": ["r²SCAN single point with band energies, 11 runs (8 atoms, 432 k-points, spin-polarised): from 16 s (bands at 399 k-points) to 88 s (bands at 320 k-points) on 16 vCPUs, summing to 8.1 min.", "BoltzTraP2, band interpolation and Boltzmann transport, 5 runs (8 atoms): from 7 s (12 bands, 72 irreducible k-points) to 61 s (14 bands, 2,856 irreducible k-points) on 4 vCPUs (AMD EPYC), summing to 2.0 min.", "Together these used 2.3 vCPU-hours."]}}